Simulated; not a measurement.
{"formula": "K6OBr2Cl2", "space_group": "C2/m", "property": "Bader charges", "method": {"name": "r²SCAN+rVV10, with Bader's analysis of the density", "program": "our DFT code", "known_error": "In our tests on over 100 crystals, our DFT code's and VASP's mean charges of an element differed by 0.01 e in the median, and by about 0.3 e at most, in perchlorates, where our DFT code's match a calculation with all the electrons."}, "notes": ["A Bader charge is not an oxidation state: in a salt it's usually smaller, and in an alloy it also counts how the atoms share the space.", "Our own script averages the atoms' charges, and gives any maximum of the density on a bond between two like atoms of a non-metal or metalloid to those atoms.", "The remaining notes are on the crystal's structure and ground state.", "The gap in r²SCAN+rVV10 is typically 20 to 30% too narrow, by our tests."], "values": {"mean_charges_e": {"K": 0.82, "O": -1.52, "Br": -0.84, "Cl": -0.85}, "mean_basin_volumes_Å3": {"K": 21.9, "O": 23.6, "Br": 47.2, "Cl": 38.1}}, "structure": {"cell": {"a": 7.776, "b": 12.718, "c": 7.76, "beta": 109.79}, "sites": [["K", "4i", 0.1991, 0, 0.7944], ["K", "8j", 0.2095, 0.1513, 0.2031], ["O", "2a", 0, 0, 0], ["Br", "4h", 0, 0.1829, 0.5], ["Cl", "4g", 0, 0.3428, 0]], "relaxed_in": "r²SCAN+rVV10", "starting_structure": "a calculated one from the Alexandria database"}, "ground_state": {"method": "r²SCAN+rVV10", "program": "our DFT code", "energy_above_hull_meV_per_atom": 42, "magnetic_order": "none"}, "notes_on_the_results": {"notes": ["The basins leave out 10% of the cell, where the density is under 0.001 electrons per bohr³."]}, "run_times": {"this_property": ["Our DFT code, r²SCAN+rVV10 single point with Bader charges (11 atoms, 5×5×5 k-mesh): 13 s on 16 vCPUs (Intel Xeon)."]}}